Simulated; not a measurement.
{"formula": "Na3VF6", "space_group": "P2_1/c", "property": "lattice thermal conductivity", "of": {"temperature_K": 600}, "method": {"name": "the phonons' Boltzmann equation with three-phonon, four-phonon and isotope scattering but none by spins, and wave-like tunnelling between branches, on forces from r²SCAN+U", "program": "The DFT code, phono3py 4.13 and FourPhonon 1.3, with our own scripts for the force constants", "known_error": "In our tests near 300 K, some in PBEsol, crystals that were too anharmonic for this method or had imaginary modes came out at 0.3 to 4 times the measured value."}, "notes": ["The forces are those of the ferromagnetic state that was calculated, at 0 K. Heat that the spins carry is left out, and so is their scattering of phonons. That scattering would lower the lattice's part, above all where the spins are disordered. In our test at 300 K, MnF₂, MnO and MnTe, and NiO and Fe₂O₃ with a U, came out at 0.7 to 1.4 times their measured conductivities, but Cr₂O₃ at 3.4 times.", "An element's sites are numbered in the order in which the structure lists them.", "Wavevectors q are in the reciprocal axes of the conventional cell.", "The remaining notes are on the crystal's structure and ground state.", "In our tests on five chlorides and bromides, the gap in r²SCAN with a U was up to 1.5 eV too narrow. We have tested no fluoride, whose gap may be several eV too narrow.", "r²SCAN+U can choose the wrong magnetic order, or give one to a crystal that really has none."], "caution": "Some of these results are doubtful; see the notes after them.", "values": {"conductivity_W_per_m_K": null}, "structure": {"cell": {"a": 5.454, "b": 5.729, "c": 9.534, "beta": 124.1}, "sites": [["Na", "2a", 0, 0, 0], ["Na", "4e", 0.2225, 0.0635, 0.7443], ["V", "2d", 0.5, 0, 0.5], ["F", "4e", 0.1553, 0.18, 0.4443], ["F", "4e", 0.2563, 0.7199, 0.4257], ["F", "4e", 0.3956, 0.0584, 0.2711]], "relaxed_in": "r²SCAN+U (U = 1 eV on V)", "starting_structure": "a calculated one from the Materials Project"}, "ground_state": {"method": "r²SCAN+U", "program": "dft", "energy_above_hull_meV_per_atom": 0, "magnetic_order": "ferromagnetic", "kind_of_order_is_decided_in_this_method": false}, "notes_on_the_results": {"notes": ["The conductivity isn't settled, since in displacements as large as thermal motion's at 600 K the cubic forces are 32.3% of the harmonic ones, and we trust force constants of the lattice at rest only up to 30%. The fitted force constants give no imaginary phonon.", "Its phonons' widths are on average 22.1% of their frequencies, counting none as over 100%, where we trust this perturbation theory only up to 8%. Without four-phonon scattering, whose calculated rates are unsure once they are so high, the mean width would be 12.4%. The solution itself came to 1.07 W/(m K), as a mean over directions. That and the figures below may be far off, and count as no values. In our tests, crystals that were too anharmonic mostly came out at 0.4 to 0.9 times their measured conductivities, but CuI at 4 times. The force constants were fitted to the forces in 70 randomly displaced supercells, with Born charges found by perturbation theory with PBEsol+U, on the crystal as relaxed in that, with a U of 2.4 eV on V.", "By direction, the solution came to 1.08 W/(m K) along a, 1.07 along b and 1.06 along c.", "The heat capacity is 3.23 MJ/(m³ K). In displacements as large as classical thermal motion's, the cubic forces are 32% of the harmonic ones. The strongest bonds set that figure, which says little of a loosely held atom. Over all the modes, most of which carry little heat, the phonons' widths are on average 22.1% of their frequencies, and would be 12.4% without four-phonon scattering. Four-phonon collisions make 32% of the scattering of those that carry the heat.", "Half of the heat is carried by phonons below 52 cm⁻¹, and nine tenths below 375, in a spectrum that reaches 597 and whose widest gap runs from 420 to 476. Half is carried by free paths of over 2.6 nm, in modes that hold 0.56% of the heat capacity. Half is carried by phonons that are faster than 2.6 km/s, and half by those that live longer than 0.78 ps. These medians follow whichever modes still carry the heat, so more scattering can raise them.", "By frequency, in steps of 100 cm⁻¹ from zero, the shares of the heat are 66, 12, 8, 7, 2 and 6%. By branch, counted from the lowest at each wavevector, the first 6 carry 24, 20, 17, 1, 1 and 1%, and the other 54 together 35%.", "These are the 8 modes with the largest shares of the heat on this mesh of 315 wavevectors, each with its number of equivalent wavevectors, its frequency, speed and lifetime, and their joint share: branch 3 at q = (1/9, 0, −1/5), ×2, 39 cm⁻¹, 4.9 km/s, 2.6 ps, 3.7%; branch 1 at q = (1/9, 0, −1/5), ×2, 19 cm⁻¹, 2.8 km/s, 6.9 ps, 3.3%; branch 3 at q = (1/9, 0, 0), ×2, 41 cm⁻¹, 4.9 km/s, 2.2 ps, 3.2%; branch 1 at q = (1/9, 1/7, 0), ×4, 34 cm⁻¹, 2.8 km/s, 2.9 ps, 2.6%; branch 3 at q = (0, 0, 1/5), ×2, 42 cm⁻¹, 4.9 km/s, 1.5 ps, 2.2%; branch 1 at q = (0, 1/7, 0), ×2, 24 cm⁻¹, 2.7 km/s, 4.3 ps, 2.2%; branch 1 at q = (0, 0, 1/5), ×2, 21 cm⁻¹, 2.8 km/s, 4.4 ps, 2.2%; branch 1 at q = (1/9, 1/7, −1/5), ×4, 29 cm⁻¹, 2.6 km/s, 2.9 ps, 2.1%. The modes nearest Γ also stand for the longer waves that the mesh misses, so their shares, and those of the lowest frequencies, depend on the mesh. The four-phonon rates are sampled at random, so the lifetime and share of a mode that is scattered mostly that way can be far off.", "It would be 17% higher without four-phonon scattering, the same with one isotope of each element, and the same by relaxation times. Tunnelling between modes gives 71% of it, or 0.76 W/(m K), which is left out of the shares of the heat above. Our own correction for the longest sound waves, which phono3py's mesh samples poorly, gives 5% of the conductivity. In grains of 100 nm, whose walls scatter every phonon, it is 1.06 W/(m K), or 99% as much. That includes 0.76 W/(m K) of tunnelling, which was calculated again with the walls' scattering added to the modes' widths. Of the heat in those grains, tunnelling aside, half is carried below 57 cm⁻¹ and nine tenths below 379, and the lowest three branches carry 59%. With tunnelling, the conductivity within such a grain is 1.06 W/(m K) along a, 1.06 along b and 1.04 along c. Tunnelling isn't calculated again for the mean values without four-phonon scattering and with one isotope of each element, but is held at 0.76 W/(m K).", "By the fitted force constants, the lowest optical mode at Γ is 73 cm⁻¹, with 59% of its kinetic energy on F (30% on F1 and 25% on F2), 21% on Na (16% on Na2) and 20% on V; and the lowest mode of the waves that double the cell, at q = (1/2, 0, 0), is 45 cm⁻¹, with 77% of its kinetic energy on F (45% on F1 and 16% on F3) and 23% on Na (18% on Na2). A mode can be low because its atoms are heavy, so these shares needn't show which atom is held most loosely.", "At 600 K its phonons are strongly damped. Heat then also shifts their frequencies, which is left out, and can change the value by a third or more.", "A separate calculation of its harmonic spectrum, by frozen waves, found no imaginary mode at its own wavevectors.", "The remaining notes are on the crystal's structure and ground state.", "The magnetic order is undecided, since the lowest states are too close to rank with confidence."]}, "run_times": {"this_property": ["Drawing of randomly displaced supercells: 2 s on 4 vCPUs (Intel Xeon).", "r²SCAN+U single point, 73 runs (spin-polarised): from 36 s (60 atoms, 6 k-points) to 7.5 min (100 atoms, 2×2×2 k-mesh) on 16 vCPUs (AMD EPYC), summing to 2.4 h.", "r²SCAN+U single point (100 atoms, 6 k-points, spin-polarised): 3.2 min on 32 vCPUs (AMD EPYC).", "PBEsol+U single point, 4 runs (20 atoms, spin-polarised): from 9 s (24 k-points, light settings) to 16 s (36 k-points) on 4 vCPUs (AMD EPYC), summing to 45 s.", "PBEsol+U single point (20 atoms, 150 k-points, spin-polarised): 16 s on 16 vCPUs (AMD EPYC).", "PBEsol+U search for the lowest filling of the orbitals, 2 runs (20 atoms, 12 k-points, spin-polarised, light settings): 8 to 81 s each on 4 vCPUs (AMD EPYC).", "PBEsol+U relaxation (20 atoms, 36 k-points, spin-polarised, 5 steps): 13 s on 16 vCPUs (AMD EPYC).", "PBEsol+U single point with band energies, 2 runs (20 atoms, 150 k-points, spin-polarised): 17 s (bands at 36 k-points) and 24 s (bands at 97 k-points) on 16 vCPUs (AMD EPYC).", "PBEsol+U DFPT permittivity and Born charges with their ground state (20 atoms, 75 k-points, further k-points of its own for the field's response, spin-polarised): 2.4 min on 16 vCPUs (AMD EPYC).", "phono3py and FourPhonon, phonon Boltzmann transport with three-phonon scattering and randomly sampled four-phonon processes, after a fit of force constants to given forces (20 atoms, 315 three-phonon q-points): 6.7 min on 16 vCPUs (Intel Xeon).", "Together these used 44 vCPU-hours."]}}